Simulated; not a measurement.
{"formula": "Hf6CoSn2", "space_group": "P-62m", "property": "plasma frequency and Fermi velocity", "method": {"name": "r²SCAN", "program": "The DFT code and BoltzTraP2 26.3.1", "known_error": "In our tests on 28 metals, its plasma frequencies missed the measured ones by 13% in the median and were mostly too high, most of all in the magnets Fe and FeSn, at 1.7 and 2.6 times the measured."}, "notes": ["BoltzTraP2 interpolated the bands from 120 irreducible k-points. The sums over the Fermi surface are at 300 K, without spin–orbit coupling. The plasma frequency is Drude's, unscreened. All electrons are taken to have one mean free path λ, which isn't calculated. Correlations that make electrons heavier are left out."], "caution": "Some of these results are doubtful; see the notes after them.", "values": {"plasma_frequency_eV": 4.09, "rms_fermi_velocity_1e5_m_per_s": 4.56, "resistivity_times_mean_free_path_1e-16_ohm_m2": 13.9, "lowest_plasma_frequency_eV": 1.87, "highest_plasma_frequency_eV": 6.57, "resistivity_times_mean_free_path_along_best_axis_1e-16_ohm_m2": 5.51, "resistivity_times_mean_free_path_along_worst_axis_1e-16_ohm_m2": 57.2}, "structure": {"cell": {"a": 7.91, "c": 3.412}, "sites": [["Hf", "3f", 0.3916, 0, 0], ["Hf", "3g", 0.7598, 0, 0.5], ["Co", "1a", 0, 0, 0], ["Sn", "2d", "1/3", "2/3", 0.5]], "relaxed_in": "r²SCAN", "starting_structure": "a calculated one from the Open Quantum Materials Database"}, "ground_state": {"method": "r²SCAN", "program": "dft", "energy_above_hull_meV_per_atom": 0, "magnetic_order": "none"}, "notes_on_the_results": {"notes": ["The plasma frequency is 1.87 eV in the ab plane and 6.57 along c, with a root mean square of 4.09. On their own k-mesh, these sums have 0.63 states per eV and atom at the Fermi level.", "The resistivity times λ is 57.2 × 10⁻¹⁶ Ω m² in the ab plane and 5.51 along c, with a harmonic mean of 13.9.", "Its free electrons move almost only along one direction. Such a metal often opens a gap by a Peierls distortion, which needs a larger cell or less symmetry than the relaxation allows."]}, "run_times": {"this_property": ["r²SCAN single point with band energies (9 atoms, 300 k-points, bands at 56 k-points): 43 s on 4 vCPUs (AMD EPYC).", "r²SCAN single point with band energies, 2 runs (9 atoms, 300 k-points): 19 s (bands at 120 k-points) and 37 s (bands at 320 k-points) on 16 vCPUs (AMD EPYC).", "BoltzTraP2, band interpolation and Boltzmann transport, 2 runs (9 atoms, 10 bands): 4 s (56 irreducible k-points) and 4 s (120 irreducible k-points) on 4 vCPUs (AMD EPYC).", "Together these used 18 vCPU-minutes."]}}